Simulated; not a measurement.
{"formula": "CH2O2", "space_group": "Pna2_1", "property": "Bader charges", "method": {"name": "r²SCAN+rVV10, with Bader's analysis of the density", "program": "our DFT code", "known_error": "In our tests on over 100 crystals, our DFT code's and VASP's mean charges of an element differed by 0.01 e in the median, and by about 0.3 e at most, in perchlorates, where our DFT code's match a calculation with all the electrons."}, "notes": ["Sites are numbered by element in the order of the structure's list, and are given only where an element's atoms differ by 0.05 e or more.", "A Bader charge is not an oxidation state: in a salt it's usually smaller, and in an alloy it also counts how the atoms share the space.", "Our own script averages the atoms' charges, and gives any maximum of the density on a bond between two like atoms of a non-metal or metalloid to those atoms.", "The remaining notes are on the crystal's structure and ground state.", "In a crystal of molecules, the gap in r²SCAN+rVV10 was typically 35 to 45% narrower than by G₀W₀ in our tests."], "values": {"mean_charges_e": {"C": 1.67, "H": 0.4, "O": -1.24}, "charges_of_unlike_sites_e": {"H1": 0.15, "H2": 0.66}, "mean_basin_volumes_Å3": {"C": 5.8, "H": 3.4, "O": 16.3}}, "structure": {"cell": {"a": 10.073, "b": 3.391, "c": 5.298}, "sites": [["C", "4a", 0.1583, 0.2028, 0], ["H", "4a", 0.1046, 0.0887, 0.1639], ["H", "4a", 0.14, 0.4794, 0.6883], ["O", "4a", 0.0829, 0.3769, 0.8346], ["O", "4a", 0.221, 0.6671, 0.4745]], "relaxed_in": "r²SCAN+rVV10", "starting_structure": "a calculated one from the Materials Project"}, "ground_state": {"method": "r²SCAN+rVV10", "program": "our DFT code", "energy_above_hull_meV_per_atom": 119, "magnetic_order": "none"}, "run_times": {"this_property": ["Our DFT code, r²SCAN+rVV10 single point with Bader charges (20 atoms, 216 k-points): 12 s on 16 vCPUs (Intel Xeon)."]}}